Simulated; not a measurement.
{"formula": "Tl5U2Br12", "space_group": "C2/m", "property": "orbital make-up of the electronic states", "method": {"name": "r²SCAN+U (U = 1 eV on uranium), with Löwdin's projections of the states", "program": "dft", "known_error": "We haven't tested it with a U on an f shell, and without a U another choice of orbitals often changes a share by 10 to 60% of itself, and typically moves a centre by 0.1 eV, or by 0.3 for an early metal's d and 0.7 for a metal's p."}, "notes": ["The DFT code projects the states on free atoms' orbitals, made orthogonal by Löwdin's method, and our own script averages over energy, so counts and shares are approximate.", "A shell's centre is the mean energy of the middle 80% of its filled states, over all its element's atoms, and its marks are the means around their 10% and 90% points. Its count includes its share of the bonds, so a formally empty shell has one too.", "Energies are from the Fermi level, and states are counted down to −12 eV, or −17 for Tl 6s, Tl 6p, U 6d and Br 4p. A shell may have gaps between its marks, so its centre is a mean and needn't be a level. Weight in a distant band can pull a mark far out, and the centre too.", "The U lowers the filled states of the shell that it acts on and raises the empty ones, so these figures depend on its size.", "In reality the 5f states of U are much changed by spin–orbit coupling and by correlation, which are left out, so their figures are only a rough guide.", "Densities of states are of both spins, and are converged to about 5%, except beside narrow peaks and in dips. Those at the Fermi level are averaged over about 0.1 eV, so beside a steep edge they take in its tail.", "Most metals' empty p shells aren't projected on, so their neighbours' counts and shares take in part of that weight.", "The d shell of U is wide enough to take in part of the neighbours' states, so its weight in the filled states and at the Fermi level can be too high.", "These states are calculated without spin–orbit coupling, which would split Br 4p and Tl 6p.", "The remaining notes are on the crystal's structure and ground state.", "The ground state's moments on uranium are the spins alone, without the orbital moments that spin–orbit coupling brings. The real moments on uranium, and their order, may be quite different, or they may vanish.", "r²SCAN+U can choose the wrong magnetic order, or give one to a crystal that really has none."], "caution": "The crystal's structure or ground state is in some doubt; see the notes after the results.", "structure": {"cell": {"a": 18.225, "b": 8.595, "c": 10.523, "beta": 110.46}, "sites": [["Tl", "2a", 0, 0, 0], ["Tl", "4i", 0.2791, 0, 0.1202], ["Tl", "4i", 0.3205, 0, 0.7262], ["U", "4h", 0, 0.2527, 0.5], ["Br", "4i", 0.0148, 0, 0.6912], ["Br", "4i", 0.4892, 0, 0.3035], ["Br", "8j", 0.1416, 0.2563, 0.0455], ["Br", "8j", 0.1606, 0.2593, 0.5692]], "relaxed_in": "r²SCAN+U (U = 1 eV on uranium)", "starting_structure": "a calculated one from the Alexandria database"}, "values": {"filled_shells": {"Tl 6s": {"electrons_per_atom": 2.0, "centre_eV": -4.01, "lower_mark_eV": -5.1, "upper_mark_eV": -0.8}, "Tl 6p": {"electrons_per_atom": 0.8, "centre_eV": null, "lower_mark_eV": null, "upper_mark_eV": -1.1}, "U 6d": {"electrons_per_atom": 2.0, "centre_eV": null, "lower_mark_eV": null, "upper_mark_eV": -2.7}, "U 5f": {"electrons_per_atom": 3.0, "centre_eV": -1.06, "lower_mark_eV": -2.8, "upper_mark_eV": -0.1}, "Br 4p": {"electrons_per_atom": 5.3, "centre_eV": -2.6, "lower_mark_eV": -4.3, "upper_mark_eV": -1.0}}, "states_at_the_fermi_level_per_eV_per_atom": 0.37, "mean_states_per_eV_per_atom_in_ranges_from_the_fermi_level": {"−1.5 to 0 eV": 0.69, "−0.3 to 0 eV": 0.18, "0 to 0.3 eV": 0.17, "0 to 1.5 eV": 0.034}, "shares_at_the_fermi_level_percent": {"U 5f": 90, "Br 4p": 8, "U 6d": 1, "Tl 6s": 1}, "states_at_the_fermi_level_per_eV_per_atom_of_its_element": {"Tl 6s": 0.007, "Tl 6p": 0.004, "U 6d": 0.025, "U 5f": 3.21, "Br 4p": 0.046}}, "ground_state": {"method": "r²SCAN+U", "program": "dft", "energy_above_hull_meV_per_atom": 98, "magnetic_order": "ferromagnetic", "kind_of_order_is_decided_in_this_method": false}, "notes_on_the_results": {"notes": ["Part of Tl 6p lies far down, among the s bands, which pull its lower mark down to −14.1 eV, and can pull its centre too, which comes out at −3.93 eV, so neither is given as a value.", "Part of U 6d lies far down, among the s bands, which pull its lower mark down to −15.3 eV, and can pull its centre too, which comes out at −5.14 eV, so neither is given as a value.", "Within 1.5 eV of the Fermi level the density of states, per eV and atom and averaged over about 0.1 eV, is highest (1.34) at −0.85 eV. It stays above half of that from −1.18 to −0.53 eV. Unaveraged, it is under 0.002, as in a gap or a very light band, from about +0.17 to +1.52 eV.", "The remaining notes are on the crystal's structure and ground state.", "The magnetic order is undecided, since the lowest states are too close to rank with confidence.", "An order of the f orbitals shifts atoms by up to 0.02 Å, which is averaged out in the structure that is given.", "The electrons with a U may settle in several states, and this is the lowest that a search found in this cell.", "The crystal comes out as a metal with its U, which suits insulators: a U favours moments, and an order of charges or orbitals that would open a gap can be missed."]}, "run_times": {"this_property": ["r²SCAN+U single point with density of states (19 atoms, 100 k-points, 567-point k-mesh for the density of states, spin-polarised): 11 min on 16 vCPUs (Intel Xeon)."]}}